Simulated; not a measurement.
{"formula": "C28H28MnN6O12", "space_group": "P-1", "property": "electric field gradients and quadrupole couplings", "method": {"name": "r²SCAN+rVV10", "program": "dft", "known_error": "In our tests on 74 crystals, none a known magnet or with a U, 83 quadrupole couplings lay typically 10% from the measured ones, but small ones can be far off, and in four salts with nearly degenerate d orbitals Fe's Mössbauer splittings were mostly 1.6 to 3 times too large."}, "notes": ["The gradients are for atoms at rest. Vzz is the tensor's principal value of largest size. A coupling is the size of eQVzz/h, for the isotope's tabulated quadrupole moment Q (Stone, IAEA, INDC(NDS)-0833, 2021). A site's number counts its element's sites in the structure's order.", "The gradients are those of the magnetic state, whose order, uneven filling of the orbitals or slight distortion can give a site a gradient or an asymmetry that the structure's symmetry forbids. Where it makes a site's atoms differ, the largest is given. An NQR line leaves out the hyperfine field of that order, which would split it.", "Our tests had no ²H, and no ¹⁴N in a molecule. Where water or a CH₃, NH₃ or NH₄ group turns, a measured coupling is an average, and can be far smaller.", "The remaining notes are on the crystal's structure and ground state.", "Without a U, the gap in r²SCAN+rVV10 of a compound with moments on an open d shell can be several times too narrow.", "r²SCAN+rVV10 can choose the wrong magnetic order, or give one to a crystal that really has none."], "caution": "Some of these results are doubtful; see the notes after them.", "values": {"sites": {"N1": {"Vzz_1e21_V_per_m2": 3.9, "asymmetry": 0.84, "isotope": "14N", "quadrupole_coupling_size_MHz": 1.93, "highest_NQR_line_MHz": 1.85}, "N2": {"Vzz_1e21_V_per_m2": 3.88, "asymmetry": 0.9, "isotope": "14N", "quadrupole_coupling_size_MHz": 1.92, "highest_NQR_line_MHz": 1.87}, "N3": {"Vzz_1e21_V_per_m2": -7.94, "asymmetry": 0.26, "isotope": "14N", "quadrupole_coupling_size_MHz": 3.93, "highest_NQR_line_MHz": 3.2}, "H1": {"Vzz_1e21_V_per_m2": 2.82, "asymmetry": 0.07, "isotope": "2H", "quadrupole_coupling_size_MHz": 0.195, "highest_NQR_line_MHz": 0.15}, "H2": {"Vzz_1e21_V_per_m2": 2.93, "asymmetry": 0.05, "isotope": "2H", "quadrupole_coupling_size_MHz": 0.203, "highest_NQR_line_MHz": 0.154}, "H3": {"Vzz_1e21_V_per_m2": 2.02, "asymmetry": 0.19, "isotope": "2H", "quadrupole_coupling_size_MHz": 0.139, "highest_NQR_line_MHz": 0.111}, "H4": {"Vzz_1e21_V_per_m2": 2.03, "asymmetry": 0.21, "isotope": "2H", "quadrupole_coupling_size_MHz": 0.14, "highest_NQR_line_MHz": 0.113}, "H5": {"Vzz_1e21_V_per_m2": 2.86, "asymmetry": 0.07, "isotope": "2H", "quadrupole_coupling_size_MHz": 0.198, "highest_NQR_line_MHz": 0.152}, "H6": {"Vzz_1e21_V_per_m2": 3.35, "asymmetry": 0.12, "isotope": "2H", "quadrupole_coupling_size_MHz": 0.231, "highest_NQR_line_MHz": 0.18}, "H7": {"Vzz_1e21_V_per_m2": 2.84, "asymmetry": 0.06, "isotope": "2H", "quadrupole_coupling_size_MHz": 0.197, "highest_NQR_line_MHz": 0.15}, "H8": {"Vzz_1e21_V_per_m2": 3.02, "asymmetry": 0.13, "isotope": "2H", "quadrupole_coupling_size_MHz": 0.209, "highest_NQR_line_MHz": 0.163}, "H9": {"Vzz_1e21_V_per_m2": 2.88, "asymmetry": 0.07, "isotope": "2H", "quadrupole_coupling_size_MHz": 0.199, "highest_NQR_line_MHz": 0.152}, "H10": {"Vzz_1e21_V_per_m2": 2.89, "asymmetry": 0.05, "isotope": "2H", "quadrupole_coupling_size_MHz": 0.2, "highest_NQR_line_MHz": 0.152}, "H11": {"Vzz_1e21_V_per_m2": 3.51, "asymmetry": 0.12, "isotope": "2H", "quadrupole_coupling_size_MHz": 0.242, "highest_NQR_line_MHz": 0.189}, "H12": {"Vzz_1e21_V_per_m2": 3.67, "asymmetry": 0.12, "isotope": "2H", "quadrupole_coupling_size_MHz": 0.253, "highest_NQR_line_MHz": 0.198}, "H13": {"Vzz_1e21_V_per_m2": 2.87, "asymmetry": 0.03, "isotope": "2H", "quadrupole_coupling_size_MHz": 0.198, "highest_NQR_line_MHz": 0.15}, "H14": {"Vzz_1e21_V_per_m2": 2.91, "asymmetry": 0.02, "isotope": "2H", "quadrupole_coupling_size_MHz": 0.201, "highest_NQR_line_MHz": 0.152}, "Mn": {"Vzz_1e21_V_per_m2": -5.08, "asymmetry": 0.09, "Vzz_axis": "at 44° to its shortest bond (to O)", "isotope": "55Mn", "quadrupole_coupling_size_MHz": 40.6, "highest_NQR_line_MHz": 12.1}, "C1": {"Vzz_1e21_V_per_m2": -2.57, "asymmetry": 0.72}, "C2": {"Vzz_1e21_V_per_m2": -2.59, "asymmetry": 0.13}, "C3": {"Vzz_1e21_V_per_m2": 2.34, "asymmetry": 0.36}, "C4": {"Vzz_1e21_V_per_m2": -2.57, "asymmetry": 0.19}, "C5": {"Vzz_1e21_V_per_m2": 2.83, "asymmetry": 0.05}, "C6": {"Vzz_1e21_V_per_m2": 3.51, "asymmetry": 0.25}, "C7": {"Vzz_1e21_V_per_m2": 2.34, "asymmetry": 0.83}, "C8": {"Vzz_1e21_V_per_m2": 2.76, "asymmetry": 0.06}, "C9": {"Vzz_1e21_V_per_m2": 2.31, "asymmetry": 0.34}, "C10": {"Vzz_1e21_V_per_m2": 3.07, "asymmetry": 0.75}, "C11": {"Vzz_1e21_V_per_m2": 3.51, "asymmetry": 0.36}, "C12": {"Vzz_1e21_V_per_m2": 3.43, "asymmetry": 0.06}, "C13": {"Vzz_1e21_V_per_m2": 3.66, "asymmetry": 0.11}, "C14": {"Vzz_1e21_V_per_m2": 3.49, "asymmetry": 0.23}, "O1": {"Vzz_1e21_V_per_m2": -12.0, "asymmetry": 0.66, "isotope": "17O", "quadrupole_coupling_size_MHz": 7.42, "highest_NQR_line_MHz": 2.07}, "O2": {"Vzz_1e21_V_per_m2": -12.3, "asymmetry": 0.77, "isotope": "17O", "quadrupole_coupling_size_MHz": 7.64, "highest_NQR_line_MHz": 2.1}, "O3": {"Vzz_1e21_V_per_m2": -11.7, "asymmetry": 0.68, "isotope": "17O", "quadrupole_coupling_size_MHz": 7.25, "highest_NQR_line_MHz": 2.02}, "O4": {"Vzz_1e21_V_per_m2": -14.5, "asymmetry": 0.16, "isotope": "17O", "quadrupole_coupling_size_MHz": 8.97, "highest_NQR_line_MHz": 2.68}, "O5": {"Vzz_1e21_V_per_m2": -11.4, "asymmetry": 0.88, "isotope": "17O", "quadrupole_coupling_size_MHz": 7.05, "highest_NQR_line_MHz": 1.9}, "O6": {"Vzz_1e21_V_per_m2": -13.5, "asymmetry": 0.82, "isotope": "17O", "quadrupole_coupling_size_MHz": 8.35, "highest_NQR_line_MHz": 2.27}}}, "structure": {"cell": {"a": 8.406, "b": 8.74, "c": 10.594, "alpha": 95.56, "beta": 100.39, "gamma": 113.05}, "sites": [["N", "2i", 0.0337, 0.2545, 0.5895], ["N", "2i", 0.1385, 0.7367, 0.5879], ["N", "2i", 0.2273, 0.9715, 0.1214], ["H", "2i", 0.0234, 0.4048, 0.8398], ["H", "2i", 0.0443, 0.1512, 0.4021], ["H", "2i", 0.143, 0.2457, 0.6499], ["H", "2i", 0.1921, 0.7479, 0.6879], ["H", "2i", 0.1822, 0.4542, 0.1503], ["H", "2i", 0.2343, 0.238, 0.8927], ["H", "2i", 0.2454, 0.101, 0.3009], ["H", "2i", 0.301, 0.3048, 0.0426], ["H", "2i", 0.3788, 0.5794, 0.5686], ["H", "2i", 0.3781, 0.4473, 0.3476], ["H", "2i", 0.4205, 0.653, 0.8448], ["H", "2i", 0.4408, 0.4825, 0.8154], ["H", "2i", 0.4683, 0.7576, 0.0561], ["H", "2i", 0.4843, 0.0355, 0.419], ["Mn", "1a", 0, 0, 0], ["C", "2i", 0.0128, 0.7858, 0.5401], ["C", "2i", 0.0647, 0.6635, 0.3707], ["C", "2i", 0.0633, 0.591, 0.2477], ["C", "2i", 0.1765, 0.659, 0.4847], ["C", "2i", 0.1787, 0.5136, 0.2437], ["C", "2i", 0.215, 0.8346, 0.9083], ["C", "2i", 0.2915, 0.8801, 0.0538], ["C", "2i", 0.2912, 0.5097, 0.3575], ["C", "2i", 0.2931, 0.5829, 0.4803], ["C", "2i", 0.2977, 0.0252, 0.2493], ["C", "2i", 0.3669, 0.1629, 0.6815], ["C", "2i", 0.4228, 0.8343, 0.1134], ["C", "2i", 0.4316, 0.9873, 0.3156], ["C", "2i", 0.4935, 0.8871, 0.2475], ["O", "2i", 0.0949, 0.8805, 0.8623], ["O", "2i", 0.1911, 0.2484, 0.9719], ["O", "2i", 0.2777, 0.757, 0.8402], ["O", "2i", 0.3105, 0.1156, 0.562], ["O", "2i", 0.3147, 0.2535, 0.7522], ["O", "2i", 0.5069, 0.6052, 0.8385]], "relaxed_in": "r²SCAN+rVV10", "starting_structure": "a measured one from the Crystallography Open Database"}, "ground_state": {"method": "r²SCAN+rVV10", "program": "dft", "energy_above_hull_meV_per_atom": 161, "magnetic_order": "ferromagnetic", "kind_of_order_is_decided_in_this_method": false}, "notes_on_the_results": {"notes": ["By Löwdin's projections, Mn's d orbitals hold 5.22 electrons, and dxy + dx²−y² − (dxz + dyz)/2 − dz² is −0.04, with z along the axis of Vzz. These counts move charge from anions to cations, so they compare only between sites with like neighbours, and to about 0.03 electron. A positive imbalance makes Vzz more positive, but uneven p orbitals, which aren't counted, often outweigh it.", "Where the asymmetry is near 1, Vzz's sign and axis say little.", "The remaining notes are on the crystal's structure and ground state.", "Its volume ends 7% smaller than in the measured structure from which it began. The calculation leaves out thermal and zero-point expansion.", "The magnetic order is undecided, since the lowest states are too close to rank with confidence. The spins lie 8.4 Å or more apart and hardly couple, so they would be paramagnetic at all but the lowest temperatures."]}, "run_times": {"this_property": ["r²SCAN+rVV10 single point with electric field gradients (75 atoms, 64 k-points, spin-polarised): 2.6 min on 16 vCPUs (AMD EPYC).", "r²SCAN+rVV10 single point (75 atoms, 64 k-points, spin-polarised): 3.2 min on 16 vCPUs (AMD EPYC).", "Together these used 93 vCPU-minutes."]}}